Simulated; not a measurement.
{"formula": "InAlSe3", "space_group": "Cmc2_1", "property": "lattice thermal conductivity", "of": {"temperature_K": 300}, "method": {"name": "the phonons' Boltzmann equation with three-phonon, four-phonon and isotope scattering, and wave-like tunnelling between branches, on forces from r²SCAN+rVV10", "program": "The DFT code, phono3py 4.13 and FourPhonon 1.3, with our own scripts for the force constants", "known_error": "In our test of r²SCAN+rVV10 near 300 K on 14 crystals of layers or chains, and none of molecules, it was typically a factor of 1.4 from the measured value, and mostly too high."}, "notes": ["The crystal is taken as perfectly ordered, and any mixing of its elements on one kind of site, as in a solid solution, would usually lower the conductivity, and greatly if their masses differ widely.", "The conductivity is a mean over directions, for the perfect lattice as it is at 0 K, whether or not that survives to this temperature.", "The force constants were fitted to the forces in 142 randomly displaced supercells, with Born charges found by perturbation theory with r²SCAN.", "Across weak bonds the value is the least sure: in three layered crystals, other random supercells moved it by 11 to 24%, and the ratio of the best direction to the worst by up to 37%.", "The strongest bonds set the cubic forces' share, which says little of a loosely held atom.", "The carriers' medians are weighted by the heat that each mode carries, and that of the free path needn't be the product of the other two. These medians follow whichever modes still carry the heat, so more scattering can raise them.", "The carriers' speed along a direction is only its part that way, and the figures that name no direction are of the mean.", "Branches are counted from the lowest at each wavevector.", "The phonons' mesh has 918 wavevectors, and a listed mode's share of the heat is that of all its equivalent wavevectors together. The modes nearest Γ also stand for the longer waves that the mesh misses, so their shares, and those of the lowest frequencies, depend on the mesh.", "Tunnelling between branches is in the conductivity, and is left out of the shares of the heat and of the medians.", "An element's sites are numbered in the order in which the structure lists them.", "Wavevectors q are in the reciprocal axes of the conventional cell. After ≡ comes the shortest equivalent one.", "The remaining notes are on the crystal's structure and ground state.", "The gap in r²SCAN+rVV10 is typically 20 to 30% too narrow, by our tests."], "structure": {"cell": {"a": 3.927, "b": 20.327, "c": 6.438}, "sites": [["In", "4a", 0, 0.1652, 0], ["Al", "4a", 0, 0.3828, 0.0633], ["Se", "4a", 0, 0.0638, 0.7053], ["Se", "4a", 0, 0.2784, 0.2465], ["Se", "4a", 0, 0.3973, 0.6995]], "relaxed_in": "r²SCAN+rVV10", "starting_structure": "a calculated one from the Alexandria database"}, "values": {"conductivity_W_per_m_K": 2.9, "conductivity_by_axis_W_per_m_K": {"a": 4.1, "b": 0.87, "c": 3.8}, "isotopically_pure_conductivity_W_per_m_K": 3.0, "conductivity_in_100_nm_grains_W_per_m_K": 1.8, "conductivity_by_axis_within_one_100_nm_grain_W_per_m_K": {"a": 2.7, "b": 0.41, "c": 2.1}, "frequency_below_which_heat_is_carried_in_100_nm_grains_cm-1": {"50%": 42, "90%": 117}, "percent_of_heat_by_the_lowest_three_branches_in_100_nm_grains": 62, "lattice_thermal_diffusivity_mm2_per_s": 2.0, "isochoric_heat_capacity_MJ_per_m3_K": 1.5, "heat_carriers": {"median_free_path_nm": 65, "median_speed_km_per_s": 2.0, "median_lifetime_ps": 25, "percent_of_heat_capacity_that_carries_half_the_heat": 0.65}, "heat_carriers_along_the_best_direction": {"median_speed_km_per_s": 1.6, "median_lifetime_ps": 20, "percent_of_heat_capacity_that_carries_half_the_heat": 0.69}, "heat_carriers_along_the_worst_direction": {"median_speed_km_per_s": 1.5, "median_lifetime_ps": 70, "percent_of_heat_capacity_that_carries_half_the_heat": 0.07}, "frequency_below_which_heat_is_carried_cm-1": {"50%": 29, "90%": 101}, "percent_of_heat_by_frequency_cm-1": {"0 to 20": 18, "20 to 40": 48, "40 to 60": 16, "60 to 80": 3, "80 to 100": 5, "100 to 120": 5, "120 to 140": 2, "over 140": 4}, "percent_of_heat_by_branch": {"1": 23, "2": 26, "3": 27, "4": 5, "5": 2, "6": 1, "7 to 30": 16}, "modes_that_carry_the_most_heat": [{"branch": 3, "at": "q = (0, 1/3, 1/9)", "equivalent_wavevectors": 4, "frequency_cm-1": 26, "speed_km_per_s": 4.3, "lifetime_ps": 68, "percent_of_heat": 5.1}, {"branch": 3, "at": "q = (0, 0, 1/9)", "equivalent_wavevectors": 2, "frequency_cm-1": 27, "speed_km_per_s": 4.4, "lifetime_ps": 84, "percent_of_heat": 4.1}, {"branch": 3, "at": "q = (1/17, 0, 0)", "equivalent_wavevectors": 2, "frequency_cm-1": 22, "speed_km_per_s": 4.3, "lifetime_ps": 70, "percent_of_heat": 2.7}, {"branch": 3, "at": "q = (1/17, 1/3, 0)", "equivalent_wavevectors": 4, "frequency_cm-1": 25, "speed_km_per_s": 3.8, "lifetime_ps": 48, "percent_of_heat": 2.6}, {"branch": 2, "at": "q = (1/17, 1/3, 1/9)", "equivalent_wavevectors": 8, "frequency_cm-1": 22, "speed_km_per_s": 2.5, "lifetime_ps": 52, "percent_of_heat": 2.4}, {"branch": 3, "at": "q = (1/17, 1/3, 1/9)", "equivalent_wavevectors": 8, "frequency_cm-1": 32, "speed_km_per_s": 3.5, "lifetime_ps": 24, "percent_of_heat": 2.1}, {"branch": 2, "at": "q = (1/17, 0, 1/9)", "equivalent_wavevectors": 4, "frequency_cm-1": 21, "speed_km_per_s": 2.7, "lifetime_ps": 66, "percent_of_heat": 1.9}, {"branch": 1, "at": "q = (1/17, 1/3, 0)", "equivalent_wavevectors": 4, "frequency_cm-1": 12, "speed_km_per_s": 2.1, "lifetime_ps": 89, "percent_of_heat": 1.6}], "heat_capacity_weighted_anharmonic_linewidth_percent_of_frequency": 2.1, "cubic_forces_at_classical_thermal_displacements_percent_of_harmonic": 18, "four_phonon_percent_of_heat_carrying_phonons_scattering": 7, "tunnelling_percent_of_conductivity": 3}, "ground_state": {"method": "r²SCAN+rVV10", "program": "dft", "energy_above_hull_meV_per_atom": 8, "magnetic_order": "none"}, "notes_on_the_results": {"notes": ["The conductivity would be 7% higher without four-phonon scattering, and 1% lower in the relaxation-time approximation.", "Our own correction for the longest sound waves, which phono3py's mesh samples poorly, gives 13% of the conductivity.", "The grains' walls are taken to scatter every phonon. The conductivity in grains includes 0.10 W/(m K) of tunnelling, which was calculated again with the walls' scattering added to the modes' widths. The values by axis within one grain include tunnelling.", "Tunnelling isn't calculated again for the mean values without four-phonon scattering and with one isotope of each element, but is held at 0.09 W/(m K).", "By the fitted force constants, the lowest optical mode at Γ is 34 cm⁻¹, moving the atoms mostly along a, with 51% of its kinetic energy on Se (24% on Se3 and 14% on Se1) and 44% on In; and the lowest mode of the waves that double the cell, at the zone-boundary point q = (1, 0, 0) ≡ (0, 1, 0), is 8 cm⁻¹, moving the atoms mostly along c, with 62% of its kinetic energy on Se (22% on Se2 and 21% on Se3) and 31% on In. Under 40 cm⁻¹ the fit can be off by tens of cm⁻¹, and can hide a weak instability. A mode can be low because its atoms are heavy, so these shares needn't show which atom is held most loosely.", "A separate calculation of its harmonic spectrum, by frozen waves, found no imaginary mode at its own wavevectors.", "The remaining notes are on the crystal's structure and ground state.", "The crystal lies 8 meV per atom above another structure of this formula, one from the Materials Project in space group P6_1."]}, "run_times": {"this_property": ["Drawing of randomly displaced supercells: 2 s on 4 vCPUs (AMD EPYC).", "r²SCAN+rVV10 single point, 146 runs: from 9 s (30 atoms, 12 k-points) to 41 s (50 atoms, 24 k-points) on 16 vCPUs, summing to 37 min.", "r²SCAN DFPT permittivity and Born charges with their ground state (10 atoms, 60 k-points, further k-points of its own for the field's response): 41 s on 16 vCPUs (AMD EPYC).", "phono3py and FourPhonon, phonon Boltzmann transport with three-phonon scattering and randomly sampled four-phonon processes, after a fit of force constants to given forces (10 atoms, 918 three-phonon q-points): 12 min on 16 vCPUs (AMD EPYC).", "Together these used 13 vCPU-hours."]}}